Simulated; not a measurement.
{"formula": "Ca2B5O9Cl·H2O", "space_group": "P1", "property": "electric field gradients and quadrupole couplings", "method": {"name": "r²SCAN", "program": "dft", "known_error": "In our tests on 74 crystals, 83 quadrupole couplings of various elements lay typically 10% from the measured ones, and within 25% four times in five, though small ones can be far off."}, "notes": ["The gradients are for atoms at rest. Vzz is the tensor's principal value of largest size. A coupling is the size of eQVzz/h, for the isotope's tabulated quadrupole moment Q (Stone, IAEA, INDC(NDS)-0833, 2021). A site's number counts its element's sites in the structure's order.", "Our tests had no ²H. Where water or a CH₃, NH₃ or NH₄ group turns, a measured coupling is an average, and can be far smaller.", "The remaining notes are on the crystal's structure and ground state.", "The gap in r²SCAN is typically 20 to 30% too narrow, by our tests."], "caution": "Some of these results are doubtful; see the notes after them.", "structure": {"cell": {"a": 6.272, "b": 6.464, "c": 6.563, "alpha": 74.04, "beta": 61.78, "gamma": 61.38}, "sites": [["Ca", "1a", 0, 0, 0], ["Ca", "1a", 0.1036, 0.5505, 0.5541], ["H", "1a", 0.6847, 0.5184, 1.0169], ["H", "1a", 0.9235, 0.4782, 0.0678], ["B", "1a", 0.0353, 0.0987, 0.5284], ["B", "1a", 0.3916, 0.997, 0.1326], ["B", "1a", 0.5037, 0.8779, 0.463], ["B", "1a", 0.6225, 0.4296, 0.5481], ["B", "1a", 0.6338, 0.0219, 0.6832], ["O", "1a", 0.1344, 0.0335, 0.2903], ["O", "1a", 0.2446, 0.0572, 0.5883], ["O", "1a", 0.4299, 0.9968, 0.9114], ["O", "1a", 0.469, 0.6551, 0.4997], ["O", "1a", 0.5208, 0.2694, 0.5897], ["O", "1a", 0.5857, 0.9441, 0.205], ["O", "1a", 0.7011, 0.8544, 0.5295], ["O", "1a", 0.8682, 0.3576, 0.5415], ["O", "1a", 0.8796, 0.969, 0.7006], ["O", "1a", 0.8769, 0.4339, 0.9694], ["Cl", "1a", 0.2901, 0.5296, 0.0806]], "relaxed_in": "r²SCAN", "starting_structure": "a measured one from the Crystallography Open Database"}, "values": {"sites": {"Ca1": {"Vzz_1e21_V_per_m2": 2.53, "asymmetry": 0.91, "isotope": "43Ca", "quadrupole_coupling_size_MHz": 2.5, "highest_NQR_line_MHz": 0.487}, "Ca2": {"Vzz_1e21_V_per_m2": -2.8, "asymmetry": 0.7, "isotope": "43Ca", "quadrupole_coupling_size_MHz": 2.76, "highest_NQR_line_MHz": 0.561}, "H1": {"Vzz_1e21_V_per_m2": 3.66, "asymmetry": 0.1, "isotope": "2H", "quadrupole_coupling_size_MHz": 0.253, "highest_NQR_line_MHz": 0.196}, "H2": {"Vzz_1e21_V_per_m2": 3.91, "asymmetry": 0.09, "isotope": "2H", "quadrupole_coupling_size_MHz": 0.27, "highest_NQR_line_MHz": 0.209}, "B1": {"Vzz_1e21_V_per_m2": -0.46, "asymmetry": 0.55, "isotope": "11B", "quadrupole_coupling_size_MHz": 0.452, "highest_NQR_line_MHz": 0.237}, "B2": {"Vzz_1e21_V_per_m2": 2.54, "asymmetry": 0.11, "isotope": "11B", "quadrupole_coupling_size_MHz": 2.49, "highest_NQR_line_MHz": 1.25}, "B3": {"Vzz_1e21_V_per_m2": -0.55, "asymmetry": 0.68, "isotope": "11B", "quadrupole_coupling_size_MHz": 0.545, "highest_NQR_line_MHz": 0.292}, "B4": {"Vzz_1e21_V_per_m2": 2.52, "asymmetry": 0.09, "isotope": "11B", "quadrupole_coupling_size_MHz": 2.48, "highest_NQR_line_MHz": 1.24}, "B5": {"Vzz_1e21_V_per_m2": -0.35, "asymmetry": 0.45, "isotope": "11B", "quadrupole_coupling_size_MHz": 0.339, "highest_NQR_line_MHz": 0.175}, "O1": {"Vzz_1e21_V_per_m2": 7.83, "asymmetry": 0.51, "isotope": "17O", "quadrupole_coupling_size_MHz": 4.85, "highest_NQR_line_MHz": 1.39}, "O2": {"Vzz_1e21_V_per_m2": 8.28, "asymmetry": 0.81, "isotope": "17O", "quadrupole_coupling_size_MHz": 5.13, "highest_NQR_line_MHz": 1.4}, "O3": {"Vzz_1e21_V_per_m2": 9.0, "asymmetry": 0.37, "isotope": "17O", "quadrupole_coupling_size_MHz": 5.57, "highest_NQR_line_MHz": 1.63}, "O4": {"Vzz_1e21_V_per_m2": 8.31, "asymmetry": 0.18, "isotope": "17O", "quadrupole_coupling_size_MHz": 5.14, "highest_NQR_line_MHz": 1.53}, "O5": {"Vzz_1e21_V_per_m2": 7.94, "asymmetry": 0.23, "isotope": "17O", "quadrupole_coupling_size_MHz": 4.92, "highest_NQR_line_MHz": 1.46}, "O6": {"Vzz_1e21_V_per_m2": 7.11, "asymmetry": 0.63, "isotope": "17O", "quadrupole_coupling_size_MHz": 4.4, "highest_NQR_line_MHz": 1.24}, "O7": {"Vzz_1e21_V_per_m2": 8.86, "asymmetry": 0.76, "isotope": "17O", "quadrupole_coupling_size_MHz": 5.49, "highest_NQR_line_MHz": 1.51}, "O8": {"Vzz_1e21_V_per_m2": 7.21, "asymmetry": 0.53, "isotope": "17O", "quadrupole_coupling_size_MHz": 4.46, "highest_NQR_line_MHz": 1.28}, "O9": {"Vzz_1e21_V_per_m2": 7.34, "asymmetry": 0.94, "isotope": "17O", "quadrupole_coupling_size_MHz": 4.54, "highest_NQR_line_MHz": 1.21}, "O10": {"Vzz_1e21_V_per_m2": -13.4, "asymmetry": 0.89, "isotope": "17O", "quadrupole_coupling_size_MHz": 8.27, "highest_NQR_line_MHz": 2.23}, "Cl": {"Vzz_1e21_V_per_m2": 2.66, "asymmetry": 0.3, "Vzz_axis": "at 33° to the line to its nearest atom, an H", "isotope": "35Cl", "quadrupole_coupling_size_MHz": 5.25, "highest_NQR_line_MHz": 2.66}}}, "ground_state": {"method": "r²SCAN", "program": "dft", "energy_above_hull_meV_per_atom": 0, "magnetic_order": "none"}, "notes_on_the_results": {"notes": ["By Löwdin's projections, Cl's p orbital along the axis of Vzz holds 1.84 electrons, and the two across it 1.86 each on average. These counts move charge from anions to cations, so they compare only between sites with like neighbours, and to about 0.03 electron. In our tests an imbalance of under 0.2 electron followed the gradient poorly.", "Where the asymmetry is near 1, Vzz's sign and axis say little."]}, "run_times": {"this_property": ["r²SCAN single point with electric field gradients (20 atoms, 6×6×6 k-mesh): 13 s on 16 vCPUs (AMD EPYC).", "r²SCAN single point (20 atoms, 6×6×6 k-mesh): 21 s on 16 vCPUs (AMD EPYC).", "Together these used 9.1 vCPU-minutes."]}}